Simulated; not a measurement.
{"formula": "SrIrO3", "space_group": "C2/c", "property": "magnetic moments under pressure", "method": {"name": "r²SCAN, from cells of slightly less and more volume with the shape and atoms relaxed, at 0 K", "program": "dft", "known_error": "In our tests of r²SCAN on three strongly magnetic metals, the net moment's fall with pressure was within 12% of the measured one in two of them, but three times too small in YFe₂, and in 29 crystals whose d ln m/d ln V was 1 or more, another meta-GGA found no magnetic order in half, and typically differed by a factor of two in the rest."}, "notes": ["The values leave out spin–orbit coupling.", "The remaining notes are on the crystal's structure and ground state.", "A real form can lie above another if it is made at high pressure or temperature. DFT can also misrank two forms, as r²SCAN puts rutile above anatase, and hcp Co above bcc.", "Without a U, r²SCAN can turn an insulating oxide or halide with moments into a metal.", "r²SCAN can give a metal moments that are too large, or that the real one lacks, and can choose the wrong order."], "caution": "Some of these results are doubtful; see the notes after them.", "values": {"log_moment_slope_with_log_volume": 0.05, "hydrostatic_bulk_modulus_GPa": 139}, "measured": ["Measured on SrIrO3 (Pnma): bulk modulus 187.1 GPa."], "structure": {"cell": {"a": 5.612, "b": 9.569, "c": 14.219, "beta": 93.4}, "sites": [["Sr", "4e", 0, 0.0079, 0.25], ["Sr", "8f", 0.0156, 0.3337, 0.6003], ["Ir", "4a", 0, 0, 0], ["Ir", "8f", 0.021, 0.336, 0.1538], ["O", "4e", 0, 0.4953, 0.25], ["O", "8f", 0.0773, 0.1491, 0.094], ["O", "8f", 0.1738, 0.0939, 0.8999], ["O", "8f", 0.1972, 0.403, 0.455], ["O", "8f", 0.231, 0.2644, 0.2646]], "relaxed_in": "r²SCAN", "starting_structure": "a calculated one from the Materials Project"}, "ground_state": {"method": "r²SCAN", "program": "dft", "energy_above_hull_meV_per_atom": 36, "magnetic_order": "ferromagnetic"}, "notes_on_the_results": {"notes": ["With 2% less and more volume (steps of 0.02 in ln V), and the shape and atoms relaxed, in the same magnetic order, the pressure changes by +2.55 and −3.02 GPa, which is a bulk modulus of 139 GPa. Each 1% of volume changes a by 0.46%, b by 0.13% and c by 0.40%, and the angles too.", "The integral of the spin density's size, which is 0.21 μB per atom, changes by +0.11% when squeezed and by +0.31% when stretched, so d ln m/d ln V is 0.05. The net moment changes by +0.002 and +0.002 μB per formula unit.", "Its elastic constants didn't settle whether the structure is mechanically stable, and these results are for it with its symmetry kept.", "The remaining notes are on the crystal's structure and ground state.", "The crystal lies 36 meV per atom above another structure of this formula, one built by analogy with a form of CaIrO₃, in space group Cmcm.", "The ground state leaves out spin–orbit coupling, which is strong on Ir, and can change or remove the moments, and with them the order and any gap.", "A further run with spin–orbit coupling ended with markedly other moments than the ground state's, which may or may not be the coupling's doing."]}, "run_times": {"this_property": ["r²SCAN relaxation in a fixed cell, 9 runs (30 atoms, 252 k-points, spin-polarised): from 2.1 min (4 steps) to 4.2 min (8 steps) on 16 vCPUs (AMD EPYC), summing to 26 min."]}}